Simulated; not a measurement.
{"formula": "Ba2AlGe3", "space_group": "Pmm2", "property": "orbital make-up of the electronic states", "method": {"name": "r²SCAN, with Löwdin's projections of the states", "program": "our DFT code", "known_error": "In our tests on 61 crystals, our DFT code and VASP agreed within 0.05 eV on a centre and 1 point on a share nine times in ten, but another choice of orbitals often changes a share by 10 to 60% of itself, and typically moves a centre by 0.1 eV, or by 0.3 for an early metal's d and 0.7 for a metal's p."}, "notes": ["Our DFT code projects the states on free atoms' orbitals, made orthogonal by Löwdin's method, and our own script averages over energy, so counts and shares are approximate.", "A shell's centre is the mean energy of the middle 80% of its filled states, over all its element's atoms, and its marks are the means around their 10% and 90% points. Its count includes its share of the bonds, so a formally empty shell has one too.", "Energies are from the Fermi level, and states are counted down to −17 eV. A shell may have gaps between its marks, so its centre is a mean and needn't be a level. Weight in a distant band can pull a mark far out, and the centre too.", "Densities of states are of both spins, and are converged to about 5%, except beside narrow peaks and in dips. Those at the Fermi level are averaged over about 0.1 eV, so beside a steep edge they take in its tail.", "The rest of the states lies in shells that aren't named, such as most elements' outer s, or in no orbital, as between the atoms. Most metals' empty p shells aren't projected on, so their neighbours' counts and shares take in part of that weight.", "The empty d shell of Ba is projected on for the shares, and not for the counts.", "The d shell of Ba is wide enough to take in part of the neighbours' states, so its weight at the Fermi level can be too high.", "These states are calculated without spin–orbit coupling, which would split Ba 5p."], "structure": {"cell": {"a": 4.428, "b": 5.082, "c": 7.505}, "sites": [["Ba", "1a", 0, 0, 0], ["Ba", "1c", 0.5, 0, 0.4749], ["Al", "1b", 0, 0.5, 0.6565], ["Ge", "1b", 0, 0.5, 0.3211], ["Ge", "1d", 0.5, 0.5, 0.1536], ["Ge", "1d", 0.5, 0.5, 0.8158]], "relaxed_in": "r²SCAN", "starting_structure": "a calculated one from the Alexandria database"}, "values": {"filled_shells": {"Ba 5p": {"electrons_per_atom": 6.0, "centre_eV": -13.84, "lower_mark_eV": -14.1, "upper_mark_eV": -13.1}, "Al 3p": {"electrons_per_atom": 2.4, "centre_eV": -3.27, "lower_mark_eV": -10.1, "upper_mark_eV": -0.5}, "Ge 4s": {"electrons_per_atom": 1.4, "centre_eV": -8.88, "lower_mark_eV": -10.9, "upper_mark_eV": -4.2}, "Ge 4p": {"electrons_per_atom": 3.3, "centre_eV": -2.94, "lower_mark_eV": -7.7, "upper_mark_eV": -0.8}}, "states_at_the_fermi_level_per_eV_per_atom": 0.45, "mean_states_per_eV_per_atom_in_ranges_from_the_fermi_level": {"−1.5 to 0 eV": 0.36, "−0.3 to 0 eV": 0.43, "0 to 0.3 eV": 0.51, "0 to 1.5 eV": 0.47}, "shares_at_the_fermi_level_percent": {"Ba 5d": 38, "Ge 4p": 32, "Al 3p": 12, "Ge 4s": 11, "the rest": 7}, "states_at_the_fermi_level_per_eV_per_atom_of_its_element": {"Ba 5d": 0.51, "Al 3p": 0.31, "Ge 4s": 0.1, "Ge 4p": 0.29}}, "ground_state": {"method": "r²SCAN", "program": "our DFT code", "energy_above_hull_meV_per_atom": 66, "magnetic_order": "none"}, "notes_on_the_results": {"notes": ["Within 1.5 eV of the Fermi level the density of states, per eV and atom and averaged over about 0.1 eV, is highest (0.52) at +0.15 eV. Within 1.5 eV of the Fermi level it is lowest (0.086) at −1.25 eV."]}, "run_times": {"this_property": ["Our DFT code, r²SCAN single point with density of states, 2 runs (6 atoms, 280 k-points, 1,755-point k-mesh for the density of states): 26 to 30 s each on 16 vCPUs (AMD EPYC).", "Of these, the runs added for the analysis of the shells (methods run: r²SCAN) used 8.0 vCPU-minutes.", "Of these, the runs added for the analysis of the Fermi level (methods run: r²SCAN) used 6.9 vCPU-minutes.", "A calculation may also rest on runs that weren't added for it."]}}